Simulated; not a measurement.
{"formula": "Cs2IrBr4Cl2", "space_group": "I4/mmm", "property": "phonon spectrum", "method": {"name": "harmonic phonons by finite displacements in r²SCAN+rVV10", "program": "The DFT code for the forces and phonopy 4.13 for the interpolation, with our own scripts for the force constants and sums", "known_error": "In our tests on crystals that r²SCAN makes magnetic metals, the highest optical frequency at Γ, without any longitudinal shift, was typically 4% from the measured one and at worst 19% (12 crystals), but it gave a stable ferromagnet (hcp Co) a large imaginary mode in two programs."}, "notes": ["The force constants are from frozen waves at 6 distinct wavevectors, on a superlattice that is at least 14 Å across. The softest waves were calculated again with more k-points.", "Its magnetic state has less symmetry than its space group, as has any distortion that comes with it, which can split modes, and where it makes two kinds of one named point, the softer is listed.", "The electrons are smeared by 0.15 eV, which weakens any anomaly that comes from the Fermi surface.", "The sums over the modes are given whether or not the crystal survives to each temperature, and leave out anharmonicity, thermal expansion, the electrons' part and the spins' part.", "The k-points can move a metal's low modes far: in our tests a denser mesh raised one by half in one metal, and made a large imaginary one real in another.", "The spectrum is that of this magnetic state, and weak moments that the real metal lacks could hide an instability.", "An instability that the Fermi surface causes between the calculated wavevectors could be missed, as could a weak one to a uniform strain.", "The Debye temperature is that of a Debye spectrum with the same mean frequency, and can lie far from the usual one, which rests on the sound waves.", "The dispersion's lines are in the reciprocal axes of the conventional cell, and run from Γ up to the wave that doubles the primitive cell. A point with * is interpolated, which is least sure for the lowest branches, and can make a real mode imaginary. The moments make some equivalent directions unlike. Each line is only one of those, and its indices don't say which.", "Wavevectors q are in the reciprocal axes of the conventional cell.", "The values leave out spin–orbit coupling.", "The remaining notes are on the crystal's structure and ground state.", "Without a U, r²SCAN+rVV10 can turn an insulating oxide or halide with moments into a metal.", "The magnetic orders were compared without spin–orbit coupling, which is strong on Ir, and can change which is lowest.", "r²SCAN+rVV10 can give a metal moments that are too large, or that the real one lacks, and can choose the wrong order."], "caution": "Some of these results are doubtful; see the notes after them.", "values": {"has_imaginary_modes": false, "highest_frequency_cm-1": 303, "optical_frequencies_at_gamma_cm-1": [46, 46, 50, 54, 60, 61, 66, 66, 70, 94, 108, 109, 124, 133, 146, 146, 163, 163, 164, 197, 222, 223, 294, 301], "frequencies_at_zone_boundary_cm-1": {"q = (1/2, 0, 1/2)": [24, 26, 41, 42, 46, 57, 59, 60, 63, 67, 67, 75, 96, 105, 110, 119, 131, 144, 146, 161, 164, 167, 192, 214, 226, 286, 301], "q = (1/2, 1/2, 0)": [34, 35, 42, 43, 44, 54, 59, 61, 62, 65, 75, 78, 97, 104, 105, 115, 131, 144, 147, 162, 163, 163, 179, 217, 217, 273, 300], "q = (0, 0, 1)": [35, 35, 45, 46, 48, 52, 59, 60, 62, 66, 70, 71, 95, 109, 109, 121, 130, 144, 145, 154, 161, 162, 200, 219, 220, 286, 300]}, "dispersion_cm-1": {"(ζ, 0, 0)": {"ζ = 0": [0, 0, 0, 46, 47, 50, 54, 60, 61, 66, 66, 70, 94, 108, 109, 124, 133, 146, 146, 163, 163, 164, 197, 222, 223, 294, 301], "ζ = 1/2*": [21, 35, 39, 43, 50, 51, 55, 63, 64, 66, 68, 76, 96, 104, 110, 119, 132, 145, 145, 162, 164, 167, 192, 213, 226, 284, 303], "ζ = 1": [35, 35, 45, 46, 48, 52, 59, 60, 62, 66, 70, 71, 95, 109, 109, 121, 130, 144, 145, 154, 161, 162, 200, 219, 220, 286, 300]}, "(ζ, ζ, 0)": {"ζ = 0": [0, 0, 0, 46, 47, 50, 54, 60, 61, 66, 66, 70, 94, 108, 109, 124, 133, 146, 146, 163, 163, 164, 197, 222, 223, 294, 301], "ζ = 1/4*": [23, 25, 28, 45, 49, 50, 60, 60, 64, 64, 66, 75, 96, 106, 107, 120, 132, 145, 147, 162, 164, 167, 188, 220, 221, 284, 302], "ζ = 1/2": [34, 35, 42, 43, 44, 54, 59, 61, 62, 65, 75, 78, 97, 104, 105, 115, 131, 144, 147, 162, 163, 163, 179, 217, 217, 273, 300]}, "(0, 0, ζ)": {"ζ = 0": [0, 0, 0, 46, 47, 50, 54, 60, 61, 66, 66, 70, 94, 108, 109, 124, 133, 146, 146, 163, 163, 164, 197, 222, 223, 294, 301], "ζ = 1/2*": [20, 21, 26, 51, 52, 53, 54, 55, 58, 68, 69, 70, 95, 108, 109, 122, 131, 145, 146, 158, 162, 163, 199, 221, 221, 293, 299], "ζ = 1": [35, 35, 45, 46, 48, 52, 59, 60, 62, 66, 70, 71, 95, 109, 109, 121, 130, 144, 145, 154, 161, 162, 200, 219, 220, 286, 300]}}, "density_of_states": {"bin_width_cm-1": 20, "percent_of_modes": [1, 8, 18, 17, 4, 10, 5, 8, 11, 3, 4, 4, 0, 1, 4, 3]}, "mean_frequency_cm-1": 118, "mean_frequency_by_element_cm-1": {"Cs": 57, "Ir": 136, "Br": 114, "Cl": 177}, "debye_temperature_of_the_mean_frequency_K": 226, "widest_gap_cm-1": 47, "branch_groups": [{"branches": 12, "range_cm-1": [0, 78], "kinetic_energy_percent": {"Cs": 48, "Br": 34, "Ir": 11}}, {"branches": 1, "range_cm-1": [94, 97], "kinetic_energy_percent": {"Br": 96}}, {"branches": 4, "range_cm-1": [104, 133], "kinetic_energy_percent": {"Br": 80, "Ir": 10}}, {"branches": 2, "range_cm-1": [144, 147], "kinetic_energy_percent": {"Cl": 75, "Br": 23}}, {"branches": 4, "range_cm-1": [154, 200], "kinetic_energy_percent": {"Br": 57, "Cl": 40}}, {"branches": 2, "range_cm-1": [213, 226], "kinetic_energy_percent": {"Ir": 49, "Br": 48}}, {"branches": 2, "range_cm-1": [273, 303], "kinetic_energy_percent": {"Cl": 84, "Ir": 13}}], "zero_point_energy_meV_per_atom": 21.9, "vibrational_free_energy_meV_per_atom": {"50 K": 20, "100 K": 12, "200 K": -18, "298 K": -59, "600 K": -229, "1000 K": -515}, "vibrational_entropy_J_per_K_mol_atoms": {"50 K": 9.5, "100 K": 20.6, "200 K": 35.5, "298 K": 44.9, "600 K": 62.0, "1000 K": 74.7}, "isochoric_heat_capacity_J_per_K_mol_atoms": {"50 K": 12.6, "100 K": 19.2, "200 K": 23.1, "298 K": 24.1, "600 K": 24.7, "1000 K": 24.9}, "isochoric_specific_heat_at_298_K_J_per_g_K": 0.255, "mean_on_site_force_constant_N_per_m": {"Cs": 28, "Ir": 306, "Br": 77, "Cl": 79}, "rms_displacement_along_one_axis_at_298_K_Å": {"Cs": 0.17, "Ir": 0.146, "Br": 0.163, "Cl": 0.169}, "rms_displacement_along_one_axis_at_0_K_Å": {"Cs": 0.05, "Ir": 0.038, "Br": 0.052, "Cl": 0.062}, "rms_displacement_by_axis_at_298_K_Å": {"Cs": {"c": 0.164, "perpendicular to c": 0.173}, "Ir": {"c": 0.143, "perpendicular to c": 0.147}, "Br": {"c": 0.174, "perpendicular to c": 0.158}, "Cl": {"c": 0.147, "perpendicular to c": 0.179}}}, "structure": {"cell": {"a": 7.269, "c": 10.709}, "sites": [["Cs", "4d", 0, 0.5, 0.25], ["Ir", "2a", 0, 0, 0], ["Br", "8h", 0.2413, 0.2413, 0], ["Cl", "4e", 0, 0, 0.2193]], "relaxed_in": "r²SCAN+rVV10", "starting_structure": "a calculated one from the Alexandria database"}, "ground_state": {"method": "r²SCAN+rVV10", "program": "dft", "energy_above_hull_meV_per_atom": 1, "magnetic_order": "ferromagnetic", "kind_of_order_is_decided_in_this_method": false}, "notes_on_the_results": {"notes": ["The zone's boundary is listed only where a wave doubles the cell. The softest mode there has 41% of its kinetic energy on Br, 29% on Ir and 20% on Cs, and moves the atoms mostly perpendicular to c.", "It's calculated as a metal, without LO–TO splitting, so if the real crystal has a gap, the top of each band of modes may be too low.", "The forces are those of its calculated ferromagnetic order at 0 K.", "The remaining notes are on the crystal's structure and ground state.", "The magnetic order is undecided, since the lowest states are too close to rank with confidence.", "A distortion to a lower symmetry strains the crystal by up to 0.3% and shifts atoms by up to 0.01 Å, which is averaged out in the structure that is given.", "Spin–orbit coupling takes the ground state's largest spin moment from 0.54 to 0.21 μB."]}, "run_times": {"this_property": ["r²SCAN+rVV10 single point, 110 runs (spin-polarised): from 24 s (9 atoms, 6×6×6 k-mesh) to 7.8 min (18 atoms, 256 k-points) on 16 vCPUs, summing to 4.4 h.", "phonopy, phonon spectrum and thermal properties from given force constants (9 atoms): 1 s on 4 vCPUs (AMD EPYC).", "phonopy, phonon density of states from given force constants (9 atoms): 1 s on 4 vCPUs (AMD EPYC).", "phonopy, phonon dispersion from given force constants (9 atoms): 1 s on 4 vCPUs (AMD EPYC).", "Together these used 71 vCPU-hours."]}}